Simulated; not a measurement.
{"formula": "Rb4TlBr6", "space_group": "P4/mnc", "property": "relaxed structure and formation energy", "method": {"name": "r²SCAN+rVV10", "program": "our DFT code", "known_error": "On compounds with a large volume per atom in our tests, it missed measured formation enthalpies by 0.06 eV per atom and volumes by 1.7% on average. Its competing phases and elements may have used any of our builds. Put on one zero, their energies agreed within 0.13 meV per atom in nine of ten, but about one magnetic run in fifty ended in another state."}, "notes": ["A learned potential took the relaxation's first steps, and DFT finished it. No distortion of lower symmetry was looked for, except any that an order of spins or orbitals brings, so the crystal may be unstable against one.", "The values with spin–orbit coupling rest on a further run, with no atom moved. All the others leave it out. In our tests on six compounds, our DFT code and VASP differed by 0.01 eV per atom on average in the coupling's effect on the formation energy.", "The hull is built from a list of measured and predicted phases of these elements, in the same method. Most of those were relaxed by a learned potential and then loosely by DFT, which in a few left the potential's cell as it was.", "Without spin–orbit coupling, which lowers free atoms of Tl, Pb, Bi and Po, the cohesive energy is too high.", "The states at the Fermi level are averaged over about 0.1 eV.", "A label such as Br1 counts that element's sites, in the structure's order.", "The formation energy is relative to bcc Rb, hcp Tl and solid Br₂.", "Our list of phases has no other structure of this formula, so none was compared."], "values": {"formation_energy_eV_per_atom": -1.63, "energy_above_hull_meV_per_atom": 29, "cohesive_energy_eV_per_atom": 2.95, "band_gap_eV": 0.0, "states_at_fermi_level_per_eV_per_atom": 0.13, "unenhanced_sommerfeld_coefficient_mJ_per_K2_per_mol_of_atoms": 0.32, "density_g_per_cm3": 4.5, "volume_Å3_per_atom": 34.42, "magnetic_order": "none", "list_of_orders": [{"order": "parallel spins", "energy_meV_per_magnetic_atom": -3.0}, {"order": "no moments", "energy_meV_per_magnetic_atom": 0}], "formation_energy_with_spin_orbit_eV_per_atom": -1.618, "band_gap_with_spin_orbit_eV": 0.0, "states_at_fermi_level_with_spin_orbit_per_eV_per_atom": 0.14, "dimensions_of_bonding": 3, "is_polar": false, "nearest_neighbours_Å": {"Tl–Br": 2.85, "Rb–Br": 3.4}, "neighbours": {"Rb": "8 Br at 3.40 to 3.80 Å [distorted RbBr₈ triangular dodecahedron]", "Tl": "6 Br (2 at 2.85 and 4 at 3.16 Å)", "Br1": "1 Tl at 2.85 Å and 4 Rb at 3.53 Å", "Br2": "1 Tl at 3.16 Å and 6 Rb (2 at 3.40, 2 at 3.41 and 2 at 3.80 Å)"}, "lowest_mixture_of_other_formulas": [{"formula": "RbBr", "space_group": "Pm-3m", "share_of_atoms": 0.455, "formation_energy_eV_per_atom": -1.985, "structure_is_from": "the Materials Project"}, {"formula": "Rb3TlBr6", "space_group": "Pnma", "share_of_atoms": 0.455, "formation_energy_eV_per_atom": -1.476, "structure_is_by_analogy": true}, {"formula": "TlBr", "space_group": "Pm-3m", "share_of_atoms": 0.091, "formation_energy_eV_per_atom": -0.954, "structure_is_from": "the Materials Project"}], "energy_above_that_mixture_meV_per_atom": 29}, "structure": {"cell": {"a": 9.187, "c": 8.971}, "sites": [["Rb", "8g", 0.1546, 0.6546, 0.25], ["Tl", "2a", 0, 0, 0], ["Br", "4e", 0, 0, 0.318], ["Br", "8h", 0.122, 0.3219, 0]], "relaxed_in": "r²SCAN+rVV10", "before_relaxation": {"source": "a calculated one from the Alexandria database", "space_group": "P4/mnc", "cell": {"a": 9.547, "c": 9.394}, "sites": [["Rb", "8g", 0.1667, 0.6667, 0.25], ["Tl", "2a", 0, 0, 0], ["Br", "4e", 0, 0, 0.3121], ["Br", "8h", 0.1041, 0.3135, 0]]}}, "notes_on_the_results": {"notes": ["The RbBr in the mixture lies 3 meV per atom below its usual form, which is in space group Fm-3m (COD 9009737).", "The relaxed crystal is itself among the listed phases, one from Alexandria.", "This is the lowest state found from four collinear starts. The list's distances and energies, per magnetic atom, are from rougher runs with fewer k-points, on the structure relaxed from parallel spins. With the two compared states relaxed and with the full k-points, none of them keeps its moments. The atoms that count as magnetic here are all of the Tl and 1/3 of the Br.", "Its Fermi level lies about 0.7 eV above a gap of about 0.8 eV, with 2 electrons between them for every 22 atoms, and about 0.5 eV below a gap of about 3.5 eV, with 2 holes between them for every 22 atoms."]}, "run_times": {"relaxation_and_ground_state": ["The learned potential PET-MAD, first guess at the structure, which DFT may not use (22 atoms): 13 s on 4 vCPUs (AMD EPYC).", "Our DFT code, r²SCAN+rVV10 single point, 5 runs: from 7 s (22 atoms, 3×3×3 k-mesh, spin-polarised) to 27 s (22 atoms, 128 k-points, spin-polarised) on 16 vCPUs (AMD EPYC), summing to 78 s.", "Our DFT code, r²SCAN+rVV10 single point, 2 runs (22 atoms): 3 s (36 k-points, light settings) and 4 s (128 k-points, spin-polarised) on one H100 GPU.", "Our DFT code, r²SCAN+rVV10 single point, 3 runs (22 atoms, light settings): from 18 s (32 k-points) to 31 s (36 k-points, spin-polarised) on 4 vCPUs (Intel Xeon), summing to 78 s.", "Our DFT code, r²SCAN+rVV10 relaxation, 2 runs (22 atoms, 54 k-points, spin-polarised, 7 steps): 31 to 35 s each on 16 vCPUs.", "Our DFT code, r²SCAN+rVV10 single point with band energies (22 atoms, 54 k-points, bands at 54 k-points): 20 s on 16 vCPUs (Intel Xeon).", "Our DFT code, r²SCAN+rVV10 single point with density of states (22 atoms, 36 k-points, 288-point k-mesh for the density of states): 17 s on 16 vCPUs (AMD EPYC).", "Our DFT code, r²SCAN+rVV10+SOC single point with density of states (22 atoms, 36 k-points, 288-point k-mesh for the density of states): 50 s on 16 vCPUs (AMD EPYC).", "Together these used 68 vCPU-minutes and 7 s of an H100."]}}